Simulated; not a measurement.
{"formula": "CsLiMoBr6", "space_group": "C2", "property": "Bader charges", "method": {"name": "r²SCAN+U+rVV10 (U = 2.7 eV on Mo), with Bader's analysis of the density", "program": "our DFT code", "known_error": "In our tests on over 100 crystals, our DFT code's and VASP's mean charges of an element differed by 0.01 e in the median, and by about 0.3 e at most, in perchlorates, where our DFT code's match a calculation with all the electrons."}, "notes": ["Sites are numbered by element in the order of the structure's list, and are given only where an element's atoms differ by 0.05 e or more.", "A Bader charge is not an oxidation state: in a salt it's usually smaller, and in an alloy it also counts how the atoms share the space.", "Our own script averages the atoms' charges, and gives any maximum of the density on a bond between two like atoms of a non-metal or metalloid to those atoms.", "The remaining notes are on the crystal's structure and ground state.", "r²SCAN+U+rVV10 can choose the wrong magnetic order, or give one to a crystal that really has none.", "With a U, an order of the d orbitals can distort a crystal far more than it really does."], "caution": "The crystal's structure or ground state is in some doubt; see the notes after the results.", "values": {"mean_charges_e": {"Cs": 0.88, "Li": 0.91, "Mo": 1.75, "Br": -0.59}, "charges_of_unlike_sites_e": {"Br1": -0.59, "Br2": -0.55, "Br3": -0.63}, "mean_basin_volumes_Å3": {"Cs": 39.4, "Li": 3.7, "Mo": 13.8, "Br": 38.1}}, "structure": {"cell": {"a": 6.815, "b": 11.609, "c": 8.117, "beta": 91.17}, "sites": [["Cs", "2a", 0, 0, 0], ["Li", "2b", 0, 0.6744, 0.5], ["Mo", "2b", 0, 0.3313, 0.5], ["Br", "4c", 0.1402, 0.4952, 0.6792], ["Br", "4c", 0.1753, 0.1871, 0.6828], ["Br", "4c", 0.1965, 0.8232, 0.687]], "relaxed_in": "r²SCAN+U+rVV10 (U = 2.7 eV on Mo)", "starting_structure": "a calculated one from the Alexandria database"}, "ground_state": {"method": "r²SCAN+U+rVV10", "program": "our DFT code", "energy_above_hull_meV_per_atom": 94, "magnetic_order": "ferromagnetic", "kind_of_order_is_decided_in_this_method": false}, "notes_on_the_results": {"notes": ["The basins leave out 11% of the cell, where the density is under 0.001 electrons per bohr³.", "The remaining notes are on the crystal's structure and ground state.", "The crystal's relaxation began in space group P312 with 9 atoms in the primitive cell, and didn't keep that symmetry.", "The magnetic order is undecided, since the lowest states are too close to rank with confidence.", "The gap depends on the order: in r²SCAN+U+rVV10 and on the same k-points, another state, with opposed spins and no net moment, has a gap that is 0.08 eV wider.", "The gap in r²SCAN+U+rVV10 may be too narrow, but a U on Mo or W can also open a gap in a crystal that is really a metal."]}, "run_times": {"this_property": ["Our DFT code, r²SCAN+U+rVV10 single point with Bader charges (9 atoms, 144 k-points, spin-polarised): 65 s on 16 vCPUs (Intel Xeon)."]}}